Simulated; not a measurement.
{"material": "amorphous B₅₁Ti₂₅Al₂₄ oxide", "family": "silicate glasses and oxynitrides", "design": {"base": "B", "second": "Al", "second_percent": 24, "third": "Ti", "third_percent": 25, "fourth": null, "fourth_percent": 0, "nitrogen": 0}, "nominal_atomic_percent": {"Al": 9.14, "B": 19.43, "O": 61.9, "Ti": 9.52}, "method": "One cell of this glass, which learned potentials quenched from the melt and DFT then relaxed. One cell's values scatter about the glass's. Springs kept the hot anions from pairing. So fast a quench leaves more disorder than a real glass has, and the composition may really crystallise or unmix. VASP then calculated the cells in r²SCAN+rVV10 at one k-point, without spin. A cell counts as relaxed if no force is over 0.15 eV/Å. A learned potential proposes how the ions follow a strain or a field, and directions in which it slides are pinned. That can leave one cell's modulus a fifth too high. The moduli are Voigt's averages, an upper bound. Neighbours are counted within 1.32 times the cation's usual distance to its three nearest anions, and their means are over the cations. The mean bond length averages each kind of bond's median. The formation energy is from the elements' crystals and molecules, whose runs had their own cutoff and k-meshes, with no correction. The electrons' responses are plain r²SCAN's. The spectrum is of independent electrons on a finer mesh, with the empty bands raised by HSE06's shift. Tauc's line is fitted where α is 30,000 to 200,000 per cm, and no gap is given where it ends well below the cells' lowest transitions. The index is at 633 nm, from ε∞ in a finite field, with that spectrum's dispersion.", "check_against_measurements": {"summary": "Against measurements on dense films and bulk glasses of oxides and oxynitrides, this method's mean error, and its root-mean-square error in a change, were: density 1% low and 5% (45 cases); Young's modulus 18% low and 21% (29 cases); index 1% high and 3% (34 cases); dielectric constant κ 3% low and 37% (76 cases); Tauc gap 13% low and 23% (31 cases, and 1 with no value). Over amorphous materials of all sorts, they were 1% high and 2% for 50 bond lengths, and 1% high and 13% for 53 coordination numbers. No formation energy or thermal conductivity was compared.", "properties": {"density": {"bar": "met", "least_change_taken_as_resolved": "12%"}, "Young's modulus": {"bar": "missed, with an error in a change of 21% (23% among films), against a bar of 11% and 64% for predicting no change", "least_change_taken_as_resolved": "26%"}, "refractive index": {"bar": "missed, with an error in a change of 4.1% among films, against a bar of 3.5% and 19% for predicting no change", "least_change_taken_as_resolved": "7%"}, "dielectric constant κ": {"bar": "missed, with an error in a change of 37% (45% among films), against a bar of 15% and 90% for predicting no change", "least_change_taken_as_resolved": "57%"}, "Tauc gap": {"bar": "missed, with an error in a change of 23%, against a bar of 9% and 39% for predicting no change", "least_change_taken_as_resolved": "26%"}, "mean bond length": {"bar": "missed, with an error in a change of 2.7% among films, against a bar of 2% and 22% for predicting no change", "least_change_taken_as_resolved": "4%"}, "mean coordination number": {"bar": "missed, with an error in a change of 13% (15% among films), against a bar of 10% and 69% for predicting no change", "least_change_taken_as_resolved": "17%"}}}, "atoms_in_the_cell": {"Al": 9, "B": 19, "O": 62, "Ti": 10}, "density_g_per_cm3": 2.714, "youngs_modulus_gpa": 73.573, "mean_coordination": 4.026, "mean_bond_length_angstrom": 1.68, "formation_energy_ev_per_atom": -2.888, "bulk_modulus_gpa": 51.832, "shear_modulus_gpa": 29.116, "failures": [], "structure_from_the_learned_potential": {"cubic_cell_side_angstrom": 10.602, "positions_angstrom": {"Al": [[3.102, 2.857, 6.31], [3.58, 2.278, 1.478], [10.365, 2.385, 8.999], [3.482, 9.025, 8.305], [6.628, 9.709, 4.267], [1.756, 3.107, 3.435], [0.554, 6.281, 4.492], [7.073, 5.982, 9.689], [5.501, 7.806, 6.004]], "B": [[8.749, 4.702, 7.889], [7.747, 5.973, 6.215], [0.381, 0.48, 3.763], [3.377, 5.908, 0.393], [0.979, 3.689, 0.726], [9.443, 8.031, 5.975], [9.163, 0.415, 0.014], [6.65, 1.147, 7.442], [7.707, 9.505, 7.02], [9.984, 8.708, 0.148], [4.825, 0.953, 5.645], [1.762, 7.667, 10.423], [9.003, 9.81, 3.591], [7.712, 4.733, 1.741], [6.194, 2.986, 2.069], [6.28, 8.299, 8.677], [4.662, 3.406, 3.974], [0.331, 5.341, 2.341], [3.409, 6.442, 4.93]], "O": [[0.964, 3.3, 10.008], [2.507, 8.254, 9.477], [4.516, 3.733, 5.305], [2.156, 7.006, 4.874], [4.014, 5.961, 3.837], [0.123, 4.678, 1.161], [0.882, 1.584, 3.266], [8.422, 8.555, 3.432], [10.072, 10.0, 10.335], [8.674, 6.931, 6.097], [2.649, 9.611, 3.996], [4.029, 3.678, 7.668], [6.444, 6.248, 5.936], [9.41, 1.667, 10.219], [3.946, 0.08, 8.648], [8.532, 5.631, 8.804], [1.689, 3.08, 7.622], [9.631, 2.382, 5.483], [0.5, 0.073, 5.151], [3.556, 1.231, 5.951], [4.485, 5.851, 1.151], [3.572, 2.967, 3.236], [5.351, 2.32, 1.256], [0.045, 5.168, 5.758], [2.3, 6.71, 0.664], [9.693, 3.705, 7.997], [1.773, 3.216, 5.205], [5.169, 0.23, 4.537], [8.018, 5.373, 2.914], [6.774, 9.114, 6.004], [1.11, 4.821, 3.343], [5.878, 1.473, 6.391], [8.801, 8.213, 0.719], [0.419, 7.854, 0.037], [1.94, 3.17, 1.539], [9.12, 9.218, 6.581], [7.727, 5.588, 0.672], [2.651, 9.022, 6.766], [5.879, 3.384, 3.371], [4.064, 6.454, 6.194], [6.611, 7.537, 1.954], [7.412, 8.918, 8.269], [3.198, 5.042, 9.918], [6.162, 9.997, 2.509], [8.249, 0.041, 4.374], [6.378, 7.599, 9.844], [5.32, 8.239, 4.274], [3.453, 0.563, 1.826], [5.125, 8.256, 7.846], [3.942, 8.414, 1.977], [10.589, 7.911, 5.242], [7.819, 0.405, 7.17], [7.395, 3.425, 1.586], [10.353, 6.517, 2.787], [5.548, 9.986, 10.535], [8.019, 0.104, 0.7], [5.863, 5.348, 8.466], [6.347, 1.49, 8.715], [10.204, 10.167, 3.043], [10.435, 1.179, 7.681], [7.996, 4.711, 6.694], [3.529, 2.24, 10.203]], "Ti": [[2.789, 3.513, 9.13], [9.593, 0.74, 6.213], [4.964, 0.916, 9.786], [4.884, 7.079, 2.577], [0.241, 3.52, 6.288], [4.138, 9.994, 2.92], [1.698, 9.036, 5.321], [8.391, 7.068, 2.209], [5.178, 4.97, 6.914], [6.876, 9.329, 0.947]]}}, "structure_relaxed_by_dft": {"cubic_cell_side_angstrom": 10.55, "positions_angstrom": {"Al": [[3.03, 2.771, 6.316], [3.549, 2.284, 1.488], [10.472, 2.375, 8.872], [3.441, 8.984, 8.301], [6.6, 9.647, 4.24], [1.759, 3.14, 3.443], [0.559, 6.307, 4.495], [7.055, 5.907, 9.622], [5.444, 7.76, 5.994]], "B": [[8.741, 4.705, 7.815], [7.705, 5.946, 6.128], [0.383, 0.51, 3.708], [3.401, 5.85, 0.414], [0.959, 3.735, 0.749], [9.378, 8.017, 5.914], [9.218, 0.421, 10.539], [6.559, 1.138, 7.441], [7.647, 9.467, 7.002], [9.951, 8.625, 0.139], [4.73, 0.902, 5.611], [1.763, 7.572, 10.418], [8.955, 9.791, 3.532], [7.734, 4.653, 1.717], [6.191, 2.945, 2.066], [6.226, 8.243, 8.658], [4.662, 3.384, 3.974], [0.31, 5.363, 2.362], [3.383, 6.407, 4.903]], "O": [[0.964, 3.39, 9.974], [2.511, 8.178, 9.483], [4.509, 3.674, 5.314], [2.164, 7.034, 4.812], [3.99, 5.883, 3.828], [0.067, 4.686, 1.201], [0.905, 1.619, 3.24], [8.348, 8.55, 3.369], [10.09, 9.911, 10.275], [8.587, 6.927, 5.9], [2.64, 9.594, 3.943], [3.915, 3.64, 7.624], [6.379, 6.197, 5.935], [9.535, 1.656, 10.136], [3.88, 0.098, 8.665], [8.513, 5.667, 8.702], [1.579, 2.933, 7.661], [9.561, 2.414, 5.412], [0.479, 0.092, 5.092], [3.442, 1.157, 5.874], [4.503, 5.748, 1.182], [3.564, 2.943, 3.245], [5.328, 2.279, 1.268], [0.074, 5.221, 5.789], [2.311, 6.624, 0.725], [9.655, 3.685, 7.959], [1.76, 3.255, 5.219], [5.135, 0.22, 4.496], [8.044, 5.302, 2.892], [6.717, 9.062, 5.978], [1.091, 4.84, 3.365], [5.712, 1.43, 6.441], [8.742, 8.163, 0.686], [0.412, 7.732, 0.071], [1.942, 3.231, 1.55], [9.055, 9.174, 6.568], [7.722, 5.522, 0.655], [2.622, 9.002, 6.756], [5.876, 3.384, 3.357], [4.01, 6.41, 6.183], [6.587, 7.476, 1.946], [7.347, 8.89, 8.257], [3.241, 5.075, 9.821], [6.146, 9.953, 2.487], [8.217, 0.056, 4.356], [6.328, 7.497, 9.791], [5.281, 8.174, 4.249], [3.428, 0.55, 1.751], [5.065, 8.213, 7.823], [3.947, 8.354, 1.938], [10.55, 7.927, 5.218], [7.73, 0.425, 7.118], [7.403, 3.346, 1.57], [10.304, 6.554, 2.797], [5.565, 9.903, 10.457], [8.05, 0.132, 0.672], [5.869, 5.201, 8.42], [6.301, 1.502, 8.724], [10.147, 10.162, 2.973], [10.347, 1.117, 7.592], [8.032, 4.7, 6.598], [3.505, 2.272, 10.177]], "Ti": [[2.755, 3.526, 9.12], [9.488, 0.749, 6.135], [4.932, 0.913, 9.795], [4.866, 7.014, 2.575], [0.189, 3.538, 6.244], [4.116, 9.944, 2.87], [1.689, 9.049, 5.296], [8.347, 7.01, 2.181], [5.099, 4.914, 6.881], [6.905, 9.31, 0.939]]}}, "run_times": ["melt and quench on the learned potential PET-MAD-S 1.6 (with VASP's single points, to correct its pressure), 6 runs (97 to 100 atoms): 6,352 to 8,248 s each on 4 vCPUs (AMD EPYC).", "r²SCAN+rVV10 relaxation in VASP, 6 runs (97 to 100 atoms): 403 to 1,214 s each on 16 vCPUs (AMD EPYC, Intel Xeon).", "r²SCAN response to a field in VASP, 4 runs (97 to 100 atoms): 625 to 1,627 s each on 16 vCPUs (AMD EPYC, Intel Xeon).", "r²SCAN+rVV10 force constants in VASP, 4 runs (97 to 100 atoms): 426 to 655 s each on 16 vCPUs (AMD EPYC, Intel Xeon).", "r²SCAN+rVV10 elastic constants in VASP, 5 runs (97 to 100 atoms): 808 to 1,189 s each on 16 vCPUs (AMD EPYC).", "HSE06 levels in VASP, 4 runs (97 to 100 atoms): 159 to 177 s each on 16 vCPUs (AMD EPYC).", "r²SCAN optical spectrum in VASP, 4 runs (97 to 100 atoms): 362 to 618 s each on 16 vCPUs (AMD EPYC, Intel Xeon).", "r²SCAN response to a field in VASP (again, by damped steps, as the Born charges had missed their sum rule) (100 atoms): 2,001 s on 16 vCPUs (AMD EPYC).", "r²SCAN+rVV10 elastic constants in VASP, with no result: 1,038 s on 16 vCPUs (AMD EPYC)."]}